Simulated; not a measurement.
{"formula": "ScNb5Mo6", "space_group": "Immm", "property": "optical response and colour of a metal", "method": {"name": "r²SCAN", "program": "dft", "known_error": "In our tests on 21 metals, its reflectance near 633 nm missed the measured one by 4 percentage points in the median, but by 19 to 28 in copper, TiN and AuAl₂, and in an earlier test by 38 in VN."}, "notes": ["The spectrum is that of independent particles, without local fields or spin–orbit coupling. The free electrons' damping isn't calculated, but taken as 0.1 eV. The transitions between bands are smeared by 0.1 eV, and their lifetimes, which would smooth peaks and dips, are left out.", "A reflectance is a flat surface's at normal incidence, and the colour is that of its mirror reflection in daylight. They and ε are means over polarisations. The film is free-standing and has that mean ε, and the sunlight is AM1.5G. The sphere is far smaller than the wavelength, and a value for a range is a mean over photon energy.", "The lowest plasmon is taken as the first energy at which ε₁ rises through zero with an ε₂ under 2, or under 5 if that zero is sharp. The strongest peak of energy loss can lie far higher. Over 8 eV ε₁ often grazes zero, so the plasmon can be many eV wide, and another zero could have counted. Its energy hasn't been tested against measurement."], "structure": {"cell": {"a": 4.569, "b": 6.47, "c": 13.694}, "sites": [["Sc", "2a", 0, 0, 0], ["Nb", "2d", 0.5, 0, 0.5], ["Nb", "4i", 0, 0, 0.3327], ["Nb", "4j", 0.5, 0, 0.1648], ["Mo", "4h", 0, 0.2408, 0.5], ["Mo", "8l", 0, 0.254, 0.1697]], "relaxed_in": "r²SCAN", "starting_structure": "a calculated one from the Alexandria database"}, "values": {"unscreened_plasma_energy_of_free_electrons_eV": 5.9, "least_unscreened_plasma_energy_over_polarisations_eV": 5.42, "polarisation_of_plasmon_and_onset": "along b", "lowest_plasmon_eV": 10.88, "interband_onset_eV": null, "reflectance_percent": {"450 nm": 54, "550 nm": 54, "633 nm": 57, "650 nm": 58}, "permittivity_at_633_nm": {"ε1": -4.0, "ε2": 19}, "interband_ε2": {"0.5 eV": 163, "0.75 eV": 70, "1 eV": 42, "1.25 eV": 31, "1.5 eV": 20, "2 eV": 19, "3 eV": 20, "5 eV": 18}, "plasmonic_quality_−ε1/ε2_at_633_nm": 0.21, "colour_CIELAB": {"L*": 79, "a*": 2, "b*": 1, "C*": 2}, "sunlight_absorbed_by_an_opaque_piece_percent": 31, "daylight_through_a_10_nm_film_percent": 22, "width_of_hyperbolic_range_eV": 0.0, "absorption_of_a_small_sphere_in_water_um2_per_um3": {"400 to 700 nm": 13, "700 to 1350 nm": 3.5}, "mean_interband_ε2_from_800_to_2500_nm": 55}, "ground_state": {"method": "r²SCAN", "program": "dft", "energy_above_hull_meV_per_atom": 92, "magnetic_order": "none"}, "notes_on_the_results": {"notes": ["The free electrons' plasma energy is 5.90 eV (5.7 along a, 6.6 along b and 5.4 along c). The plasmon is given for light polarised along b, where the crystal conducts best. That polarisation's ε₁ first rises through zero at 2.34 eV, but with an ε₂ of 20 that is too damped to count as a plasmon. The lowest zero that is sharp, or has little loss, is the plasmon at 10.88 eV.", "Up to 8 eV, the mean ε₂ of the transitions between bands has a local peak of 23 at 4.0 eV. For light polarised along b, the ε₂ of the transitions between bands is already over 1 at 0.3 eV, the lowest energy that is looked at, so no onset is given. A clear window, in which it stays under 1 just above the plasmon, is looked for only where the plasmon lies under 5 eV.", "The absorption of a small sphere of it in water has no strong, clear peak between 0.5 and 5 eV, but rises to 29 μm² per μm³ by 5 eV. The sphere's plasmon needs ε₁ near −3.5 and a small ε₂.", "From 2.72 eV to 3.11 eV, ε₁ is negative for one polarisation and positive for another, and that is the widest of several such stretches. But to count as hyperbolic it has to be larger in size than ε₂ in both, and no such range is 0.05 eV wide. Within that stretch it comes nearest at 2.92 eV, where ε is 1.2 + 21i along a, −0.71 + 20i along b and 0.42 + 21i along c."]}, "run_times": {"this_property": ["r²SCAN single point with independent-particle optics (12 atoms, 320 k-points, 160-point k-mesh for the optics, 204 bands, k·p interpolation between the k-points): 6.9 min on 4 vCPUs (Intel Xeon)."]}}